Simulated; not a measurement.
{"material": "amorphous Al₆₁Hf₃₉ oxide", "family": "amorphous high-κ oxides", "design": {"base": "Al", "second": "Hf", "second_percent": 39, "third": null, "third_percent": 0, "fourth": null, "fourth_percent": 0, "nitrogen": 0}, "nominal_atomic_percent": {"Al": 22.63, "Hf": 14.47, "O": 62.89}, "method": "One cell of this glass, which learned potentials quenched from the melt and DFT then relaxed. One cell's values scatter about the glass's. Springs kept the hot anions from pairing. So fast a quench leaves more disorder than a real glass has, and the composition may really crystallise or unmix. VASP then calculated the cells in r²SCAN+rVV10 at one k-point, without spin. A cell counts as relaxed if no force is over 0.15 eV/Å. A learned potential proposes how the ions follow a strain or a field, and directions in which it slides are pinned. That can leave one cell's modulus a fifth too high. The moduli are Voigt's averages, an upper bound. Neighbours are counted within 1.32 times the cation's usual distance to its three nearest anions, and their means are over the cations. The mean bond length averages each kind of bond's median. The formation energy is from the elements' crystals and molecules, whose runs had their own cutoff and k-meshes, with no correction. The electrons' responses are plain r²SCAN's. The spectrum is of independent electrons on a finer mesh, with the empty bands raised by HSE06's shift. Tauc's line is fitted where α is 30,000 to 200,000 per cm, and no gap is given where it ends well below the cells' lowest transitions. The index is at 633 nm, from ε∞ in a finite field, with that spectrum's dispersion.", "check_against_measurements": {"summary": "Against measurements on dense films and bulk glasses of oxides and oxynitrides, this method's mean error, and its root-mean-square error in a change, were: density 1% low and 5% (45 cases); Young's modulus 18% low and 21% (29 cases); index 1% high and 3% (34 cases); dielectric constant κ 3% low and 37% (76 cases); Tauc gap 13% low and 23% (31 cases, and 1 with no value). Over amorphous materials of all sorts, they were 1% high and 2% for 50 bond lengths, and 1% high and 13% for 53 coordination numbers. No formation energy or thermal conductivity was compared.", "properties": {"density": {"bar": "met", "least_change_taken_as_resolved": "12%"}, "Young's modulus": {"bar": "missed, with an error in a change of 21% (23% among films), against a bar of 11% and 64% for predicting no change", "least_change_taken_as_resolved": "26%"}, "refractive index": {"bar": "missed, with an error in a change of 4.1% among films, against a bar of 3.5% and 19% for predicting no change", "least_change_taken_as_resolved": "7%"}, "dielectric constant κ": {"bar": "missed, with an error in a change of 37% (45% among films), against a bar of 15% and 90% for predicting no change", "least_change_taken_as_resolved": "57%"}, "Tauc gap": {"bar": "missed, with an error in a change of 23%, against a bar of 9% and 39% for predicting no change", "least_change_taken_as_resolved": "26%"}, "mean bond length": {"bar": "missed, with an error in a change of 2.7% among films, against a bar of 2% and 22% for predicting no change", "least_change_taken_as_resolved": "4%"}, "mean coordination number": {"bar": "missed, with an error in a change of 13% (15% among films), against a bar of 10% and 69% for predicting no change", "least_change_taken_as_resolved": "17%"}}}, "atoms_in_the_cell": {"Al": 22, "Hf": 14, "O": 61}, "density_g_per_cm3": 6.123, "youngs_modulus_gpa": 166.984, "mean_coordination": 5.278, "mean_bond_length_angstrom": 1.948, "formation_energy_ev_per_atom": -3.431, "static_dielectric_constant": 12.244, "refractive_index": 1.867, "tauc_gap_ev": 5.878, "bulk_modulus_gpa": 144.649, "shear_modulus_gpa": 63.851, "electronic_dielectric_constant": 3.413, "hse06_gap_between_levels_at_gamma_ev": 5.523, "failures": [], "structure_from_the_learned_potential": {"cubic_cell_side_angstrom": 10.345, "positions_angstrom": {"Al": [[2.488, 4.373, 1.116], [0.777, 2.108, 0.714], [10.181, 0.967, 3.909], [4.384, 9.528, 1.024], [8.653, 5.969, 7.807], [3.878, 6.094, 4.42], [6.163, 9.462, 7.652], [9.73, 8.755, 2.167], [3.04, 3.912, 7.277], [3.129, 9.483, 7.172], [10.149, 7.947, 8.899], [3.213, 1.492, 9.383], [1.017, 6.917, 1.397], [4.761, 5.015, 10.021], [7.964, 4.773, 0.289], [6.029, 2.107, 7.359], [5.442, 5.226, 7.024], [8.528, 2.277, 2.226], [5.437, 8.155, 3.046], [4.9, 0.006, 5.059], [2.291, 1.745, 5.047], [1.379, 6.742, 6.49]], "Hf": [[0.717, 0.838, 7.671], [1.44, 4.351, 4.028], [8.966, 3.284, 5.479], [8.513, 0.415, 9.738], [7.024, 7.784, 0.016], [5.742, 3.246, 4.389], [6.712, 7.344, 5.448], [8.296, 5.772, 3.104], [5.965, 2.286, 0.072], [0.325, 3.891, 8.469], [2.308, 8.945, 3.793], [3.736, 1.715, 2.244], [3.324, 7.291, 9.196], [9.496, 8.771, 5.64]], "O": [[6.908, 9.536, 9.224], [2.504, 0.043, 8.651], [4.653, 0.786, 0.446], [2.241, 7.908, 7.536], [5.56, 0.481, 6.662], [3.814, 7.483, 3.338], [0.971, 7.202, 9.976], [4.086, 3.478, 0.585], [7.343, 4.436, 4.394], [6.003, 9.122, 4.418], [8.569, 7.121, 4.77], [7.178, 2.525, 6.062], [1.012, 8.152, 5.185], [9.907, 9.658, 8.492], [3.286, 8.56, 0.224], [3.914, 9.985, 2.669], [10.059, 7.22, 7.206], [2.273, 0.682, 6.409], [8.784, 9.193, 0.743], [1.707, 0.537, 3.774], [9.017, 4.797, 9.26], [2.35, 3.161, 2.603], [4.898, 6.399, 5.821], [6.394, 4.235, 10.024], [1.199, 8.574, 2.11], [4.189, 5.08, 8.254], [9.708, 6.97, 2.157], [8.517, 1.886, 3.91], [9.857, 4.738, 4.061], [2.552, 3.422, 5.629], [7.007, 5.991, 7.121], [1.711, 5.554, 2.274], [9.431, 4.762, 6.806], [8.444, 3.973, 1.771], [2.227, 5.954, 5.069], [9.473, 9.598, 3.67], [0.556, 2.5, 4.653], [4.614, 8.669, 7.917], [2.354, 1.402, 0.646], [4.426, 4.564, 3.841], [2.181, 2.699, 8.35], [5.873, 8.707, 1.458], [10.149, 1.551, 2.047], [3.59, 9.244, 5.422], [5.036, 3.571, 6.502], [10.197, 1.65, 9.594], [5.657, 2.411, 2.451], [8.505, 7.258, 9.091], [7.21, 1.749, 8.768], [7.658, 1.468, 0.921], [1.034, 3.802, 0.21], [7.5, 8.793, 6.622], [6.442, 6.781, 3.477], [10.034, 0.297, 5.9], [1.649, 5.172, 7.562], [4.759, 2.136, 8.689], [10.03, 2.481, 7.198], [4.181, 1.569, 4.453], [3.195, 5.737, 0.182], [5.411, 6.751, 9.744], [7.508, 6.216, 1.162]]}}, "structure_relaxed_by_dft": {"cubic_cell_side_angstrom": 10.333, "positions_angstrom": {"Al": [[2.489, 4.367, 1.129], [0.765, 2.11, 0.719], [10.166, 0.955, 3.923], [4.37, 9.516, 1.012], [8.647, 5.96, 7.796], [3.874, 6.08, 4.408], [6.151, 9.444, 7.639], [9.729, 8.75, 2.158], [3.05, 3.897, 7.266], [3.123, 9.474, 7.162], [10.132, 7.939, 8.882], [3.214, 1.482, 9.38], [1.03, 6.91, 1.386], [4.757, 5.01, 10.019], [7.962, 4.77, 0.294], [6.017, 2.103, 7.357], [5.436, 5.222, 7.021], [8.51, 2.265, 2.231], [5.426, 8.157, 3.037], [4.893, 0.006, 5.053], [2.291, 1.746, 5.037], [1.374, 6.735, 6.474]], "Hf": [[0.719, 0.838, 7.66], [1.434, 4.347, 4.024], [8.961, 3.283, 5.482], [8.497, 0.415, 9.724], [7.01, 7.778, 0.018], [5.746, 3.238, 4.385], [6.707, 7.326, 5.431], [8.288, 5.772, 3.097], [5.957, 2.287, 0.09], [0.334, 3.89, 8.464], [2.311, 8.931, 3.788], [3.723, 1.711, 2.244], [3.315, 7.271, 9.171], [9.479, 8.76, 5.64]], "O": [[6.892, 9.527, 9.211], [2.5, 0.04, 8.645], [4.633, 0.788, 0.435], [2.229, 7.907, 7.518], [5.546, 0.48, 6.657], [3.81, 7.475, 3.333], [0.964, 7.184, 9.953], [4.085, 3.473, 0.6], [7.329, 4.453, 4.404], [5.992, 9.11, 4.415], [8.569, 7.119, 4.754], [7.158, 2.533, 6.059], [1.011, 8.138, 5.176], [9.886, 9.644, 8.462], [3.279, 8.532, 0.226], [3.911, 9.967, 2.663], [10.044, 7.211, 7.191], [2.274, 0.679, 6.399], [8.776, 9.182, 0.736], [1.721, 0.542, 3.763], [9.006, 4.788, 9.246], [2.336, 3.153, 2.6], [4.888, 6.387, 5.812], [6.389, 4.234, 10.024], [1.207, 8.565, 2.102], [4.183, 5.074, 8.253], [9.71, 6.961, 2.153], [8.499, 1.888, 3.917], [9.837, 4.731, 4.057], [2.546, 3.417, 5.623], [7.007, 5.97, 7.103], [1.721, 5.554, 2.286], [9.444, 4.766, 6.795], [8.435, 3.96, 1.772], [2.227, 5.946, 5.065], [9.465, 9.582, 3.666], [0.553, 2.496, 4.647], [4.605, 8.651, 7.909], [2.344, 1.408, 0.649], [4.423, 4.553, 3.823], [2.173, 2.687, 8.34], [5.866, 8.708, 1.451], [10.13, 1.541, 2.051], [3.584, 9.232, 5.415], [5.014, 3.57, 6.493], [10.183, 1.656, 9.581], [5.66, 2.399, 2.446], [8.491, 7.248, 9.074], [7.199, 1.746, 8.757], [7.649, 1.459, 0.924], [1.031, 3.803, 0.217], [7.486, 8.777, 6.615], [6.433, 6.78, 3.461], [10.034, 0.308, 5.868], [1.665, 5.176, 7.555], [4.749, 2.151, 8.684], [10.016, 2.481, 7.189], [4.176, 1.566, 4.446], [3.192, 5.731, 0.196], [5.408, 6.742, 9.726], [7.506, 6.215, 1.16]]}}, "run_times": ["melt and quench on the learned potential PET-MAD-S 1.6 (with VASP's single points, to correct its pressure), 4 runs (97 atoms): 3,658 to 5,774 s each on 4 vCPUs (Intel Xeon).", "r²SCAN+rVV10 relaxation in VASP, 6 runs (97 atoms): 252 to 741 s each on 16 vCPUs (AMD EPYC, Intel Xeon).", "r²SCAN response to a field in VASP, 4 runs (97 atoms): 584 to 1,893 s each on 16 vCPUs (AMD EPYC, Intel Xeon).", "r²SCAN+rVV10 force constants in VASP, 4 runs (97 atoms): 416 to 608 s each on 16 vCPUs (AMD EPYC, Intel Xeon).", "r²SCAN+rVV10 elastic constants in VASP, 6 runs (97 atoms): 645 to 1,373 s each on 16 vCPUs (AMD EPYC, Intel Xeon).", "HSE06 levels in VASP, 4 runs (97 atoms): 119 to 187 s each on 16 vCPUs (AMD EPYC).", "r²SCAN optical spectrum in VASP, 4 runs (97 atoms): 352 to 665 s each on 16 vCPUs (AMD EPYC, Intel Xeon).", "melt and quench on the learned potential PET-MAD-S 1.6, 2 runs (97 atoms): 4,999 to 6,193 s each on 4 vCPUs (AMD EPYC)."]}